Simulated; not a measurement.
{"formula": "MnN2Br2", "space_group": "C2/m", "property": "refractive index and optical absorption", "method": {"name": "r²SCAN+rVV10 by independent particles, moved to HSE06's gap, without excitons, local fields, phonons or spin–orbit coupling", "program": "dft", "known_error": "We have no test on magnets, and in our tests on 54 other crystals with direct gaps over 1.2 eV, it missed the refractive index measured below the gap by 3% on average."}, "notes": ["In a magnet one shift for all transitions is crude, and those within an ion's own shell, which colour many such crystals, are missing. Its magnetic order, with its orbitals, has less symmetry than the given structure, and so adds to any difference between polarisations. Domains, or warmth, would average that part out. Local fields would lower the index and the absorption most for light polarised perpendicular to its layers. In our tests on four layered semiconductors, that index less the one within the layers was 0.2 to 0.6 too high, so a large birefringence may be half the real one, and a small one many times too small or of the wrong sign.", "The onsets share the error of HSE06's gap. We have no test on such salts of divalent manganese, and in our tests on ten ionic halides without moments, to which it gave 4 to 6 eV, HSE06 was 1.1 to 2.6 eV narrower than the measured band gap.", "The remaining notes are on the crystal's structure and ground state.", "Without a U, the gap in r²SCAN+rVV10 of a compound with moments on an open d shell can be several times too narrow.", "r²SCAN+rVV10 can choose the wrong magnetic order, or give one to a crystal that really has none."], "caution": "The crystal's structure or ground state is in some doubt; see the notes after the results.", "structure": {"cell": {"a": 6.638, "b": 3.826, "c": 9.622, "beta": 97.59}, "sites": [["Mn", "2a", 0, 0, 0], ["N", "4i", 0.0554, 0, 0.4627], ["Br", "4i", 0.3631, 0, 0.1588]], "relaxed_in": "r²SCAN+rVV10", "starting_structure": "a calculated one from the Alexandria database"}, "values": {"refractive_index_at_long_wavelengths": 1.74, "electronic_permittivity": 3.02, "refractive_index_at_589_nm": 1.77, "refractive_index_at_589_nm_by_polarisation": {"at 31° from c": 1.72, "along b": 1.76, "at 23° from a": 1.81}, "birefringence_at_long_wavelengths": 0.083, "birefringence_at_589_nm": 0.087, "abbe_number": 37, "onset_of_direct_absorption_at_1_per_μm_eV": 4.72, "onset_above_band_gap_eV": 0.05, "onset_of_direct_absorption_at_10_per_μm_eV": 5.15, "direct_absorption_at_589_nm_per_μm": 0, "efficiency_of_an_ideal_solar_cell_0.5_μm_thick_by_direct_absorption_percent": 0.0}, "ground_state": {"method": "r²SCAN+rVV10", "program": "dft", "energy_above_hull_meV_per_atom": 7, "magnetic_order": "antiferromagnetic"}, "notes_on_the_results": {"notes": ["Every transition is moved up by 1.59 eV, which makes the least direct gap 4.70 eV, as in HSE06. The band gap in HSE06 is 4.67 eV, and without phonons nothing is absorbed between the two.", "The transition across r²SCAN+rVV10's least direct gap is weak: its Kane energy 2|p|²/m is 0.03 eV, as a mean over polarisations. Several states lie at each end, and the Kane energy is summed over those at one end. The first transition at that point whose mean Kane energy is 1 eV or more lies 2.14 eV higher.", "Some polarisation reaches 1 per μm at 4.70 eV, and at 4.89 eV all of them do, a spread of 0.19 eV. The first polarisation lies nearly perpendicular to the bc plane and the last perpendicular to the ab plane, 75° apart.", "Up to 12 eV, the mean ε₂, smoothed by 0.1 eV, has 5 peaks, of which the lowest in energy and the most prominent are 0.64 at 5.2 eV, 3.3 at 7.1 eV, 4.2 at 8.6 eV and 3.5 at 10.3 eV.", "The remaining notes are on the crystal's structure and ground state.", "In rougher runs, whose k-points may differ, another magnetic order lies only 0.7 meV per Mn above the one that is given, and has a gap in r²SCAN+rVV10 that is about 0.3 eV narrower.", "In its magnetic order, a distortion shifts atoms by up to 0.01 Å, which is averaged out in the structure that is given."]}, "run_times": {"this_property": ["HSE06 single point with band energies (20 atoms, 12 k-points, bands at 11 k-points, spin-polarised): 64 s on 16 vCPUs (Intel Xeon).", "r²SCAN+rVV10 single point with independent-particle optics (20 atoms, 96 k-points, 187 bands, k·p interpolation between the k-points, spin-polarised): 2.4 min on 16 vCPUs (Intel Xeon).", "r²SCAN+rVV10 single point with independent-particle optics (20 atoms, 96 k-points, 1 k-point for the optics, 60 empty bands, spin-polarised): 49 s on 16 vCPUs (Intel Xeon).", "Together these used 69 vCPU-minutes."]}}